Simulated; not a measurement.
{"formula": "Hf2Ni2InBi", "space_group": "I-42d", "property": "band gap under pressure", "method": {"name": "r²SCAN, from cells of slightly less and more volume with the shape and atoms relaxed, at 0 K", "program": "dft", "known_error": "In our tests of r²SCAN on nine mostly stiff crystals without moments, the gap's dE/d ln V was on average 1.0 eV from the measured one and its dE/dP 7 meV per GPa, though a soft crystal's error per GPa can be many times that."}, "notes": ["The slopes leave out spin–orbit coupling, which can change them.", "The remaining notes are on the crystal's structure and ground state.", "Without spin–orbit coupling, the gap in r²SCAN of a compound of Pb, Bi or Po can be far wider than the real one, as it is in PbTe and Bi₂Te₃."], "caution": "Some of these results are doubtful; see the notes after them.", "structure": {"cell": {"a": 6.136, "c": 12.3}, "sites": [["Hf", "8c", 0, 0, 0.2438], ["Ni", "8d", 0.2511, 0.25, 0.125], ["In", "4a", 0, 0, 0], ["Bi", "4b", 0, 0, 0.5]], "relaxed_in": "r²SCAN", "starting_structure": "a calculated one from the Open Quantum Materials Database"}, "values": {"gap_slope_with_pressure_meV_per_GPa": 4.4, "gap_slope_with_log_volume_eV": -0.55, "least_direct_gap_slope_with_log_volume_eV": -0.55, "hydrostatic_bulk_modulus_GPa": 127}, "ground_state": {"method": "r²SCAN", "program": "dft", "energy_above_hull_meV_per_atom": 0, "band_gap_eV": 0.41, "band_gap_with_spin_orbit_eV": 0.36, "magnetic_order": "none"}, "notes_on_the_results": {"notes": ["With 2% less and more volume (steps of 0.02 in ln V), and the shape and atoms relaxed, the pressure changes by +2.65 and −2.42 GPa, which is a bulk modulus of 127 GPa. Each 1% of volume changes a by 0.33% and c by 0.34%.", "The r²SCAN gap changes by +11 meV when squeezed and by −11 meV when stretched, so dE/d ln V is −0.55 eV and dE/dP is 4.4 meV per GPa.", "The gap stays direct, so the least direct gap has nearly the same slope.", "A slope of under 1 eV in the volume is within the method's error, so even its sign is unsure."]}, "run_times": {"this_property": ["r²SCAN relaxation in a fixed cell, 5 runs (12 atoms, 200 k-points): from 13 s (2 steps) to 19 s (3 steps) on 16 vCPUs (AMD EPYC), summing to 78 s.", "r²SCAN single point with band energies, 3 runs (12 atoms, 5×5×5 k-mesh, bands at 31 k-points): 29 to 32 s each on 4 vCPUs (AMD EPYC), summing to 92 s.", "Together these used 27 vCPU-minutes."]}}